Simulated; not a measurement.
{"material": "amorphous GeZnO₃ on 4H-SiC", "family": "amorphous insulators on GaN and silicon carbide", "design": {"channel": "4H-SiC", "host": "Ge", "guest": "Zn", "share": 0.5, "nitrogen": 0}, "what": "one cell of amorphous GeZnO₃", "formula": "Zn25Ge25O75", "method": "Quenched from the melt with the learned potential PET-MAD, which also gave the vibrations, and relaxed with its cell in r²SCAN (our DFT code). The gap with vibrations is from one snapshot, so its difference from the gap at rest is noisy. A gap is at Γ. It passes over one filled level for every 20 anions, and up to as many empty ones that are spread over fewer than ten atoms. The optical permittivity is from r²SCAN in VASP.", "check_against_measurements": {"summary": "Barriers for holes were compared with 18 photoemission values from three groups, mostly of simple oxides on GaN. A change of insulator within one group's values was 0.63 eV off, against 1.03 eV for predicting no change, but among the metal oxides alone it was hardly better than predicting no change. Barriers for electrons failed the same check (1.6 eV off, no better than no change), and oxynitrides, the interface's own dipole and the other properties are unchecked.", "properties": {"barrier for holes": {"bar": "missed, with an error in a change of 0.63 eV, where 0.5 was allowed and predicting no change gives 1.03", "least_change_taken_as_resolved": "0.65 eV"}}, "failed": {"barrier for electrons": "an error in a change of 1.63 eV, against a bar of 0.50 and 1.60 for predicting no change"}}, "known_limit": "Against 12 measured cases on GaN and SiC, ten of this method's conduction edges were within about 0.8 eV, as often high as low. MgO's was about 3 eV too low, and that of an oxide of Al and Ti 1.5 eV too high. So a change in the barrier for electrons between insulators was no better than predicting none.", "caveats": ["By our own rule, a cell is partly crystallised if its cations' strongest Bragg peak is over half a perfect crystal's. Glassy ones have 0.15 to 0.4 of it, and some lie between.", "The hybrid's gaps of these glasses can miss those of real films by about 2 eV either way. Silica's is 9.9 eV against a measured 8.9 (Afanas'ev and Stesmans, 2000), and MgO's barriers on GaN are 2.3 eV for holes and 0.1 for electrons, against a measured 1.2 and 2.8 (Supardan and colleagues, 2019)."], "quench_ps": 15.0, "partly_crystallised": false, "density_g_cm3": 4.525, "optical_permittivity_zz": 3.197, "gap_ev": {"r2scan": 2.443, "hse06": 3.704, "dielectric_dependent_pbe0": 5.089, "dielectric_dependent_pbe0_with_vibrations": 4.803}, "cations": {"Ge": {"anions_around": 4.2, "median_bond_angstrom": 1.76}, "Zn": {"anions_around": 4.16, "median_bond_angstrom": 1.993}}, "largest_force_left_ev_angstrom": 0.056, "structure_from_learned_potential": {"lattice_angstrom": [[11.996, 0.0, 0.0], [0.0, 11.996, 0.0], [0.0, 0.0, 11.996]], "sites_fractional": [["Ge", 0.8346, 0.5258, 0.8357], ["O", 0.5634, 0.5203, 0.2528], ["O", 0.9744, 0.2792, 0.4741], ["O", 0.3136, 0.1143, 0.6765], ["Ge", 0.5535, 0.6781, 0.6486], ["O", 0.3404, 0.894, 0.07], ["O", 0.8139, 0.7773, 0.5716], ["Ge", 0.4667, 0.5845, 0.1696], ["O", 0.8689, 0.8891, 0.3482], ["Zn", 0.9342, 0.294, 0.8027], ["Zn", 0.4126, 0.2387, 0.664], ["O", 0.899, 0.602, 0.7246], ["O", 0.9046, 0.4266, 0.313], ["Ge", 0.9209, 0.1802, 0.5759], ["O", 0.2706, 0.8763, 0.5908], ["Zn", 0.1401, 0.6448, 0.8743], ["O", 0.2218, 0.4188, 0.3231], ["O", 0.2387, 0.2121, 0.434], ["O", 0.7631, 0.6194, 0.9251], ["O", 0.9475, 0.887, 0.7687], ["O", 0.1827, 0.2162, 0.8872], ["Ge", 0.9267, 0.5696, 0.2888], ["O", 0.4663, 0.0799, 0.1661], ["Zn", 0.61, 0.6298, 0.9272], ["O", 0.1519, 0.4947, 0.5551], ["Ge", 0.2569, 0.1713, 0.0004], ["O", 0.6017, 0.2723, 0.1896], ["O", 0.9877, 0.2002, 0.0175], ["Zn", 0.7173, 0.9429, 0.0479], ["O", 0.7959, 0.2309, 0.3388], ["Ge", 0.5467, 0.0287, 0.2816], ["Zn", 0.777, 0.5436, 0.618], ["O", 0.5182, 0.3547, 0.7228], ["Ge", 0.3389, 0.7808, 0.5069], ["Ge", 0.9369, 0.9006, 0.2171], ["O", 0.0715, 0.2398, 0.2274], ["Zn", 0.2119, 0.4036, 0.1604], ["Ge", 0.8311, 0.3552, 0.4358], ["O", 0.8868, 0.0388, 0.9289], ["O", 0.2566, 0.3189, 0.701], ["Ge", 0.5449, 0.0639, 0.5339], ["Zn", 0.443, 0.2458, 0.1631], ["Zn", 0.8619, 0.7393, 0.9965], ["O", 0.3937, 0.9056, 0.8067], ["O", 0.6343, 0.5875, 0.5708], ["Ge", 0.0938, 0.8778, 0.8075], ["O", 0.8205, 0.2793, 0.1138], ["Ge", 0.7274, 0.2001, 0.2], ["O", 0.0132, 0.7632, 0.4904], ["Zn", 0.7877, 0.0654, 0.4072], ["O", 0.4829, 0.0831, 0.399], ["O", 0.8039, 0.245, 0.868], ["O", 0.7509, 0.441, 0.7511], ["O", 0.9029, 0.0536, 0.5141], ["Zn", 0.6585, 0.5796, 0.3997], ["O", 0.7948, 0.2653, 0.5747], ["Zn", 0.0054, 0.4585, 0.619], ["O", 0.3387, 0.5265, 0.7079], ["Ge", 0.9801, 0.5357, 0.0426], ["O", 0.6185, 0.7301, 0.3878], ["O", 0.5382, 0.5983, 0.7797], ["O", 0.42, 0.4449, 0.9129], ["Ge", 0.0446, 0.1338, 0.1321], ["O", 0.0603, 0.4434, 0.1197], ["Ge", 0.5069, 0.7844, 0.3207], ["O", 0.0093, 0.6621, 0.9761], ["Zn", 0.1798, 0.552, 0.4049], ["Ge", 0.8401, 0.1735, 0.9874], ["O", 0.6946, 0.42, 0.4183], ["O", 0.4302, 0.3113, 0.3102], ["O", 0.1953, 0.4952, 0.9377], ["O", 0.8864, 0.5877, 0.1475], ["O", 0.6882, 0.0675, 0.2723], ["O", 0.1725, 0.0743, 0.0866], ["O", 0.8321, 0.6524, 0.3662], ["O", 0.0359, 0.4028, 0.7603], ["O", 0.4954, 0.6222, 0.0304], ["O", 0.7344, 0.1041, 0.0719], ["O", 0.367, 0.3981, 0.5128], ["O", 0.7175, 0.9882, 0.7481], ["O", 0.1063, 0.7426, 0.7493], ["Zn", 0.1125, 0.7674, 0.3605], ["Zn", 0.9481, 0.3409, 0.1824], ["O", 0.1756, 0.9833, 0.7526], ["Zn", 0.7111, 0.892, 0.6128], ["Zn", 0.6691, 0.3056, 0.6742], ["Zn", 0.0955, 0.2383, 0.3844], ["O", 0.6673, 0.9936, 0.4974], ["O", 0.5614, 0.9462, 0.9766], ["O", 0.9118, 0.4547, 0.9404], ["Zn", 0.965, 0.7409, 0.6585], ["Zn", 0.3152, 0.8299, 0.92], ["O", 0.4264, 0.69, 0.5798], ["O", 0.243, 0.7027, 0.4292], ["O", 0.4158, 0.8573, 0.4088], ["O", 0.0022, 0.1789, 0.6964], ["O", 0.2992, 0.675, 0.9188], ["O", 0.7639, 0.8457, 0.9197], ["O", 0.3377, 0.5165, 0.1234], ["O", 0.4786, 0.9746, 0.6287], ["O", 0.0788, 0.8551, 0.2223], ["Ge", 0.3325, 0.9699, 0.6874], ["Ge", 0.4579, 0.4733, 0.7752], ["O", 0.9508, 0.0459, 0.2004], ["O", 0.5537, 0.8924, 0.2313], ["Zn", 0.5813, 0.3697, 0.319], ["O", 0.5553, 0.1947, 0.595], ["Ge", 0.2693, 0.4362, 0.6164], ["O", 0.6123, 0.7954, 0.7061], ["Ge", 0.3152, 0.3267, 0.3938], ["Ge", 0.8765, 0.7742, 0.4415], ["Zn", 0.1629, 0.1521, 0.7288], ["Ge", 0.8271, 0.9477, 0.8349], ["O", 0.2982, 0.2763, 0.0945], ["O", 0.8452, 0.8487, 0.1197], ["O", 0.3782, 0.1007, 0.9622], ["O", 0.0623, 0.6145, 0.3098], ["O", 0.1441, 0.8592, 0.9441], ["Ge", 0.3329, 0.5459, 0.9758], ["O", 0.8822, 0.4721, 0.5229], ["Zn", 0.1724, 0.3723, 0.839], ["O", 0.4177, 0.7012, 0.2401], ["Zn", 0.561, 0.9218, 0.8017], ["Ge", 0.4423, 0.9948, 0.0436], ["Zn", 0.1776, 0.9032, 0.0975]]}, "structure_after_r2scan": {"lattice_angstrom": [[11.532, -0.176, -0.213], [-0.176, 12.558, 0.097], [-0.213, 0.097, 11.79]], "sites_fractional": [["Ge", 0.8278, 0.5254, 0.8376], ["O", 0.5651, 0.536, 0.2504], ["O", 0.9824, 0.3064, 0.4835], ["O", 0.3075, 0.1062, 0.6748], ["Ge", 0.5503, 0.6595, 0.6523], ["O", 0.3376, 0.9011, 0.0789], ["O", 0.7985, 0.7776, 0.5721], ["Ge", 0.483, 0.6114, 0.1551], ["O", 0.8533, 0.896, 0.3523], ["Zn", 0.9186, 0.3012, 0.8007], ["Zn", 0.4106, 0.2305, 0.6742], ["O", 0.879, 0.6048, 0.724], ["O", 0.9192, 0.4417, 0.3046], ["Ge", 0.9225, 0.199, 0.5726], ["O", 0.2685, 0.8747, 0.5808], ["Zn", 0.1371, 0.6407, 0.8532], ["O", 0.2444, 0.4305, 0.3176], ["O", 0.223, 0.217, 0.4291], ["O", 0.7613, 0.6052, 0.9345], ["O", 0.9315, 0.8926, 0.7801], ["O", 0.1771, 0.2174, 0.8831], ["Ge", 0.9365, 0.5779, 0.2799], ["O", 0.4623, 0.0841, 0.1749], ["Zn", 0.6267, 0.6889, 0.9], ["O", 0.1723, 0.4938, 0.5481], ["Ge", 0.2528, 0.1755, 0.0018], ["O", 0.6043, 0.292, 0.1768], ["O", 0.9756, 0.1706, 0.9999], ["Zn", 0.7131, 0.9443, 0.064], ["O", 0.8217, 0.2621, 0.3203], ["Ge", 0.5465, 0.0439, 0.2968], ["Zn", 0.7663, 0.5199, 0.6162], ["O", 0.5256, 0.332, 0.7528], ["Ge", 0.3465, 0.7819, 0.5096], ["Ge", 0.9316, 0.9038, 0.2237], ["O", 0.0633, 0.2328, 0.2252], ["Zn", 0.2329, 0.4161, 0.154], ["Ge", 0.8379, 0.3736, 0.4203], ["O", 0.8313, 0.0167, 0.9563], ["O", 0.2583, 0.3131, 0.6985], ["Ge", 0.5478, 0.059, 0.5505], ["Zn", 0.4453, 0.2455, 0.1588], ["Zn", 0.8588, 0.7195, 0.0163], ["O", 0.3763, 0.907, 0.8157], ["O", 0.6297, 0.5894, 0.557], ["Ge", 0.082, 0.8742, 0.8079], ["O", 0.8243, 0.2783, 0.0967], ["Ge", 0.7284, 0.2174, 0.2011], ["O", 0.986, 0.7575, 0.4778], ["Zn", 0.7986, 0.0435, 0.4141], ["O", 0.4719, 0.0732, 0.4162], ["O", 0.7866, 0.2232, 0.8547], ["O", 0.7566, 0.4258, 0.7542], ["O", 0.9443, 0.0997, 0.471], ["Zn", 0.6621, 0.5828, 0.3887], ["O", 0.7884, 0.2575, 0.5822], ["Zn", 0.0215, 0.4367, 0.5952], ["O", 0.3654, 0.507, 0.7077], ["Ge", 0.994, 0.5328, 0.0344], ["O", 0.662, 0.7466, 0.3863], ["O", 0.5668, 0.5761, 0.7777], ["O", 0.4344, 0.4542, 0.9283], ["Ge", 0.0354, 0.1316, 0.1299], ["O", 0.0718, 0.4429, 0.1173], ["Ge", 0.5391, 0.8018, 0.325], ["O", 0.0203, 0.656, 0.9688], ["Zn", 0.2007, 0.5574, 0.3964], ["Ge", 0.8185, 0.1643, 0.9875], ["O", 0.6948, 0.4264, 0.4068], ["O", 0.4319, 0.297, 0.3118], ["O", 0.1997, 0.4985, 0.9186], ["O", 0.8965, 0.5906, 0.1339], ["O", 0.6831, 0.1084, 0.3055], ["O", 0.1704, 0.079, 0.0902], ["O", 0.829, 0.6487, 0.3456], ["O", 0.0304, 0.3977, 0.749], ["O", 0.5112, 0.65, 0.0159], ["O", 0.7167, 0.1108, 0.0913], ["O", 0.382, 0.3787, 0.5138], ["O", 0.6984, 0.9689, 0.7553], ["O", 0.0919, 0.7492, 0.7427], ["Zn", 0.1046, 0.7664, 0.3691], ["Zn", 0.952, 0.3439, 0.1828], ["O", 0.1608, 0.976, 0.7413], ["Zn", 0.691, 0.8745, 0.6229], ["Zn", 0.6801, 0.2732, 0.7109], ["Zn", 0.0643, 0.2008, 0.3883], ["O", 0.6741, 0.9923, 0.5129], ["O", 0.5584, 0.9523, 0.9849], ["O", 0.9184, 0.4518, 0.9346], ["Zn", 0.9511, 0.7276, 0.6447], ["Zn", 0.3095, 0.8235, 0.9355], ["O", 0.414, 0.6826, 0.5905], ["O", 0.2508, 0.7105, 0.4201], ["O", 0.4508, 0.8496, 0.428], ["O", 0.9953, 0.177, 0.7013], ["O", 0.3036, 0.6787, 0.8972], ["O", 0.7457, 0.8159, 0.9268], ["O", 0.3439, 0.5446, 0.1143], ["O", 0.4759, 0.9669, 0.6394], ["O", 0.0762, 0.8618, 0.2303], ["Ge", 0.3173, 0.9663, 0.6882], ["Ge", 0.4827, 0.4557, 0.7899], ["O", 0.944, 0.0423, 0.2034], ["O", 0.5812, 0.9172, 0.2479], ["Zn", 0.5727, 0.3839, 0.3046], ["O", 0.5582, 0.1791, 0.6197], ["Ge", 0.2865, 0.4253, 0.6131], ["O", 0.5992, 0.7734, 0.7264], ["Ge", 0.3115, 0.3217, 0.3903], ["Ge", 0.8361, 0.7695, 0.43], ["Zn", 0.1568, 0.1452, 0.7293], ["Ge", 0.806, 0.9248, 0.8495], ["O", 0.2977, 0.2822, 0.0894], ["O", 0.8377, 0.8427, 0.126], ["O", 0.3761, 0.1064, 0.9663], ["O", 0.0775, 0.6221, 0.3016], ["O", 0.1366, 0.8626, 0.948], ["Ge", 0.34, 0.5568, 0.9608], ["O", 0.8824, 0.4794, 0.5176], ["Zn", 0.1717, 0.369, 0.8326], ["O", 0.4517, 0.7238, 0.234], ["Zn", 0.543, 0.92, 0.804], ["Ge", 0.4394, 0.0029, 0.049], ["Zn", 0.1712, 0.913, 0.1026]]}, "run_times": ["r²SCAN and HSE06 on the channel's crystal in our DFT code (8 atoms): 8 s on 16 vCPUs (Intel Xeon).", "melt, quench and vibrations of the glass with PET-MAD, 6 runs (125 atoms): 2,520 to 3,848 s each on 4 vCPUs (AMD EPYC).", "r²SCAN relaxation of the glass in our DFT code, 6 runs (125 atoms): 154 to 912 s each on 16 vCPUs (AMD EPYC, Intel Xeon).", "levels of the glass in our DFT code, once with HSE06 and twice with dielectric-dependent PBE0, 6 runs (125 atoms): 476 to 1,098 s each on 16 vCPUs (AMD EPYC, Intel Xeon).", "melt and quench of the insulator on the channel with PET-MAD, 10 runs (295 atoms): 1,031 to 1,804 s each on 16 vCPUs (AMD EPYC, Intel Xeon).", "r²SCAN relaxation of the stack in our DFT code, 10 runs (391 atoms): 221 to 898 s each on 16 vCPUs (AMD EPYC, Intel Xeon)."]}